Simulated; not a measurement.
{"formula": "LiY(CN2)2", "space_group": "Pbcn", "property": "large polarons", "method": {"name": "r²SCAN, by Fröhlich's model and Feynman's solution of it, from the band masses, the Born charges and the vibrations at Γ", "program": "dft", "known_error": "In our tests on six simple semiconductors and halides, the electrons' coupling lay within 20% of the value that follows from measurements in five (listed by Devreese, arXiv:cond-mat/0004497) and was half of it in CuCl (whose measured phonon we took from memory), and holes, edges of d or f bands and compounds of Pb, Bi or Po weren't tested."}, "notes": ["The remaining notes are on the crystal's structure and ground state.", "The gap in r²SCAN is typically 20 to 30% too narrow, by our tests."], "structure": {"cell": {"a": 9.826, "b": 7.037, "c": 6.069}, "sites": [["Li", "4c", 0, 0.0999, 0.25], ["Y", "4c", 0, 0.6398, 0.25], ["C", "8d", 0.2465, 0.1105, 0.5788], ["N", "8d", 0.1281, 0.3967, 0.0726], ["N", "8d", 0.1229, 0.1169, 0.5846]], "relaxed_in": "r²SCAN", "starting_structure": "a calculated one from the Materials Project"}, "values": {"electron_frohlich_coupling": null, "electron_polaron_binding_meV": null, "electron_polaron_mass_m_e": null, "hole_frohlich_coupling": null, "hole_polaron_binding_meV": null, "hole_polaron_mass_m_e": null, "mean_longitudinal_polar_phonon_meV": null}, "ground_state": {"method": "r²SCAN", "program": "dft", "energy_above_hull_meV_per_atom": 15, "magnetic_order": "none"}, "notes_on_the_results": {"notes": ["A vibration at Γ is too near zero to tell whether the crystal would distort. It lies at 24i cm⁻¹, and its kinetic energy is 56% N, 21% C and 15% Li. The model can't be solved with that vibration. ε∞, which doesn't depend on the vibrations, is 3.61.", "The remaining notes are on the crystal's structure and ground state.", "An estimate puts this formula's other structure higher. It rests on a stored DFT result in the DFT code's r²SCAN+rVV10, shifted by a fit to the scale of the DFT code's r²SCAN. Only the shift depends on a structure that a learned potential relaxed."]}, "run_times": {"this_property": ["r²SCAN DFPT Γ-point phonons, permittivity and Born charges with their ground state (32 atoms, 24 k-points, further k-points of its own for the field's response): 55 s on 16 vCPUs (AMD EPYC).", "r²SCAN DFPT Γ-point phonons with their ground state (32 atoms, 90 k-points): 2.0 min on 16 vCPUs (AMD EPYC).", "r²SCAN single point with band energies, 3 runs (32 atoms, 24 k-points): from 6 s (bands at 14 k-points) to 19 s (bands at 106 k-points) on 16 vCPUs (AMD EPYC), summing to 36 s.", "r²SCAN single point with band energies, 2 runs (32 atoms, 24 k-points): 19 s (bands at 1 k-point) and 19 s (bands at 8 k-points) on 4 vCPUs (Intel Xeon).", "Together these used 59 vCPU-minutes."]}}